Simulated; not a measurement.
{"formula": "MgGa9Al2", "space_group": "P6/mmm", "property": "electric field gradients and quadrupole couplings", "method": {"name": "r²SCAN", "program": "dft", "known_error": "In our tests on 74 crystals, 83 quadrupole couplings of various elements lay typically 10% from the measured ones, and within 25% four times in five, though small ones can be far off."}, "caution": "Some of these results are doubtful; see the notes after them.", "structure": {"cell": {"a": 9.165, "c": 2.944}, "sites": [["Mg", "1a", 0, 0, 0], ["Ga", "3f", 0.5, 0, 0], ["Ga", "6m", 0.1746, 0.3492, 0.5], ["Al", "2c", "1/3", "2/3", 0]], "relaxed_in": "r²SCAN", "starting_structure": "a calculated one from the Alexandria database"}, "values": {"sites": null}, "ground_state": {"method": "r²SCAN", "program": "dft", "energy_above_hull_meV_per_atom": 144, "magnetic_order": "none"}, "notes_on_the_results": {"notes": ["The gradients are for atoms at rest. Vzz is the tensor's principal value of largest size, in 10²¹ V/m², and η its asymmetry. C_Q is the size of eQVzz/h, for ²⁷Al, which has spin 5/2 and Q = +146.6 mb (Stone, IAEA, INDC(NDS)-0833, 2021). A site's number counts its element's sites in the structure's order. None is given as a value, since a gradient at Al didn't settle.", "The gradient at Al didn't settle, since its Vzz of about +0.10 changes by 0.04 on a coarser mesh of k-points.", "Vzz at other sites: Mg −0.51, Ga1 −6.12, Ga2 +1.64 (with η = 0.90, so of unsure sign).", "At another element's site that isn't called unsure, a coarser mesh of k-points may change the gradient by up to a quarter, or by 0.04 × 10²¹ V/m² where it is small.", "The remaining notes are on the crystal's structure and ground state.", "Another structure of this formula, one from Alexandria in space group P4/mmm, lies 28 meV per atom below the crystal."]}, "run_times": {"this_property": ["r²SCAN single point with electric field gradients (12 atoms, 1,078 k-points): 13 s on 16 vCPUs (Intel Xeon).", "r²SCAN single point with electric field gradients (12 atoms, 612 k-points): 34 s on 4 vCPUs (Intel Xeon).", "Together these used 5.7 vCPU-minutes."]}}